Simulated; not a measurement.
{"formula": "Y2HfAs3", "space_group": "P-3m1", "property": "electric field gradients and quadrupole couplings", "method": {"name": "r²SCAN", "program": "dft", "known_error": "In our tests on 74 crystals, 83 quadrupole couplings of various elements lay typically 10% from the measured ones, and within 25% four times in five, though small ones can be far off."}, "notes": ["The gradients are for atoms at rest. Vzz is the tensor's principal value of largest size. A coupling is the size of eQVzz/h, for the isotope's tabulated quadrupole moment Q (Stone, IAEA, INDC(NDS)-0833, 2021). A site's number counts its element's sites in the structure's order.", "Spin–orbit coupling is left out, which can move the gradients at and beside Hf. In our tests it moved some heavy elements' by next to nothing, and Bi's in Bi₂Se₃ by over half."], "caution": "Some of these results are doubtful; see the notes after them.", "structure": {"cell": {"a": 3.996, "c": 9.86}, "sites": [["Y", "2d", "1/3", "2/3", 0.3278], ["Hf", "1a", 0, 0, 0], ["As", "1b", 0, 0, 0.5], ["As", "2d", "1/3", "2/3", 0.8482]], "relaxed_in": "r²SCAN", "starting_structure": "a calculated one from the Open Quantum Materials Database"}, "values": {"sites": {"Y": {"Vzz_1e21_V_per_m2": 0.34, "asymmetry": 0.0}, "Hf": {"Vzz_1e21_V_per_m2": -3.66, "asymmetry": 0.0, "isotope": "177Hf", "quadrupole_coupling_size_MHz": 298, "highest_NQR_line_MHz": 63.9}, "As1": {"Vzz_1e21_V_per_m2": 1.18, "asymmetry": 0.0, "Vzz_axis": "along c", "isotope": "75As", "quadrupole_coupling_size_MHz": 8.84, "highest_NQR_line_MHz": 4.42}, "As2": {"Vzz_1e21_V_per_m2": -1.54, "asymmetry": 0.0, "Vzz_axis": "along c", "isotope": "75As", "quadrupole_coupling_size_MHz": 11.5, "highest_NQR_line_MHz": 5.77}}}, "ground_state": {"method": "r²SCAN", "program": "dft", "energy_above_hull_meV_per_atom": 11, "magnetic_order": "none"}, "notes_on_the_results": {"notes": ["By Löwdin's projections, As1's p orbital along the axis of Vzz holds 1.35 electrons, and the two across it 1.35 each on average; As2's p orbital along the axis of Vzz holds 1.34 electrons, and the two across it 1.33 each on average. These counts move charge from anions to cations, so they compare only between sites with like neighbours, and to about 0.03 electron. In our tests an imbalance of under 0.2 electron followed the gradient poorly.", "At Y and Hf, a coarser mesh of k-points may change the gradient by up to a quarter, or by 0.04 × 10²¹ V/m² where it is small."]}, "run_times": {"this_property": ["r²SCAN single point with electric field gradients (6 atoms, 3,087 k-points): 15 s on 16 vCPUs (AMD EPYC).", "r²SCAN single point with electric field gradients (6 atoms, 1,701 k-points): 29 s on 4 vCPUs (AMD EPYC).", "r²SCAN single point (6 atoms, 735 k-points): 20 s on 4 vCPUs (AMD EPYC).", "Together these used 7.3 vCPU-minutes."]}}